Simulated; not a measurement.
{"formula": "TmMoO4Cl", "space_group": "C2/m", "property": "effective masses", "method": {"name": "r²SCAN without spin–orbit coupling or phonons, as the bare bands' conductivity masses, averaged over each edge's carriers at 300 K", "program": "Our DFT code and BoltzTraP2 26.3.1", "known_error": "We have no test with 4f electrons in the core, and in our tests against HSE06 with spin–orbit coupling, r²SCAN's mean masses were 8% off for the electrons of 12 semiconductors and 13% off for the holes of nine, which were mostly too light."}, "notes": ["A carrier's mass is the harmonic mean over directions.", "The distance to the next band is the least at one k-point, among the states within 0.1 eV of the edge.", "Real 4f levels, which are left out, can lie within the gap, and then take the place of a band edge.", "Values are capped at 50 mₑ. A heavier mass is only rough, and the interpolation's noise can make it far too light.", "Coordinates of k are in the reciprocal axes of the conventional cell.", "The remaining notes are on the crystal's structure and ground state.", "Tm is calculated as trivalent, with its 4f electrons held in the core, so their moment and levels are left out. Its PAW file is pslibrary's, regenerated with an added f projector that was set by agreement with VASP.", "The gap in r²SCAN is usually too narrow, but the 4f levels that are left out, above all Pr's and Tb's, can really lie inside a wide gap, and make the real one narrower still."], "structure": {"cell": {"a": 10.124, "b": 7.128, "c": 6.766, "beta": 107.53}, "sites": [["Tm", "4i", 0.2229, 0, 0.1105], ["Mo", "4i", 0.3626, 0, 0.7314], ["O", "4i", 0.2958, 0, 0.4626], ["O", "4i", 0.456, 0, 0.1973], ["O", "8j", 0.2013, 0.3081, 0.1541], ["Cl", "4i", 0.0091, 0, 0.7648]], "relaxed_in": "r²SCAN", "starting_structure": "a calculated one from the Materials Project"}, "values": {"electron_mass_mₑ": 1.6, "electron_masses_by_direction_mₑ": {"at 23° from a": 1.2, "along b": 1.5, "at 23° from the normal to the ab plane": 2.2}, "electron_density_of_states_mass_mₑ": 1.5, "effective_density_of_conduction_states_at_300_K_per_cm3": 4.8e+19, "conduction_bottom_at": "zone-boundary point k = (0, 0, 0.5)", "distance_to_the_next_conduction_band_eV": 0.33, "hole_mass_mₑ": 1.6, "hole_masses_by_direction_mₑ": {"along c": 0.55, "along b": "over 50", "normal to the bc plane": "over 50"}, "hole_density_of_states_mass_mₑ": 9.2, "effective_density_of_valence_states_at_300_K_per_cm3": 7e+20, "valence_top_at": "zone-boundary point k = (0.5, 0.5, 0)", "distance_to_the_next_valence_band_eV": 0.25}, "ground_state": {"method": "r²SCAN", "program": "our DFT code", "energy_above_hull_meV_per_atom": 0, "magnetic_order_without_4f_moments": "none"}, "notes_on_the_results": {"notes": ["Holes, whose edge lies at the zone-boundary point k = (0.5, 0.5, 0): 0.55 mₑ along c, 150 along b and 220 normal to the bc plane, with a harmonic mean of 1.63. Their density-of-states mass, with all bands and valleys, is 9.22 mₑ. At the edge's own wavevector, the next band lies 0.52 eV lower. Among the states within 0.1 eV of the edge, that vertical distance falls to about 0.25 eV."]}, "run_times": {"this_property": ["Our DFT code, r²SCAN single point with band energies, 5 runs (14 atoms, 48 k-points): from 8 s (bands at 72 k-points) to 14 s (bands at 320 k-points) on 16 vCPUs (AMD EPYC), summing to 55 s.", "BoltzTraP2, band interpolation and Boltzmann transport (14 atoms, 4 bands, 579 irreducible k-points): 6 s on 4 vCPUs (Intel Xeon).", "Together these used 15 vCPU-minutes."]}}